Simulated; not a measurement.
{"formula": "IrAsS", "space_group": "P2_13", "property": "relaxed structure and formation energy", "method": {"name": "r²SCAN", "program": "our DFT code", "known_error": "On compounds other than oxides and halides in our tests, it missed measured formation enthalpies by 0.06 eV per atom and volumes by 1.6% on average. Its competing phases and elements may have used one too. Put on one zero, their energies agreed within 0.13 meV per atom in nine of ten, but about one magnetic run in fifty ended in another state."}, "notes": ["A learned potential took the relaxation's first steps, and DFT finished it. No distortion of lower symmetry was looked for, except any that an order of spins or orbitals brings, so the crystal may be unstable against one.", "The values with spin–orbit coupling rest on a further run, with no atom moved. All the others leave it out. In our tests on six compounds, our DFT code and VASP differed by 0.01 eV per atom on average in the coupling's effect on the formation energy.", "The hull is built from a list of measured and predicted phases of these elements, in the same method. Most of those were relaxed by a learned potential and then loosely by DFT, which in a few left the potential's cell as it was.", "In our tests the cohesive energies of 22 transition metals missed by 0.4 eV per atom on average, and a compound carries its elements' errors in proportion.", "The formation energy is relative to fcc Ir, black As (not its usual form) and orthorhombic S₈.", "The relaxed crystal is itself among the listed phases, one from the Materials Project.", "The gap in r²SCAN is typically 20 to 30% too narrow, by our tests."], "structure": {"cell": {"a": 5.811}, "sites": [["Ir", "4a", 0.2531, 0.2531, 0.2531], ["As", "4a", 0.6331, 0.6331, 0.6331], ["S", "4a", 0.8628, 0.8628, 0.8628]], "relaxed_in": "r²SCAN", "before_relaxation": {"source": "a calculated one from the Materials Project", "space_group": "P2_13", "cell": {"a": 5.816}, "sites": [["Ir", "4a", 0.2532, 0.2532, 0.2532], ["As", "4a", 0.6331, 0.6331, 0.6331], ["S", "4a", 0.8626, 0.8626, 0.8626]]}}, "values": {"formation_energy_eV_per_atom": -0.698, "energy_above_hull_meV_per_atom": 6, "cohesive_energy_eV_per_atom": 5.01, "band_gap_eV": 1.9, "gap_is_direct": false, "least_direct_gap_eV": 2.37, "density_g_per_cm3": 10.13, "volume_Å3_per_atom": 16.35, "magnetic_order": "none", "formation_energy_with_spin_orbit_eV_per_atom": -0.688, "band_gap_with_spin_orbit_eV": 1.81, "least_direct_gap_with_spin_orbit_eV": 2.26, "dimensions_of_bonding": 3, "is_polar": false, "nearest_neighbours_Å": {"As–S": 2.31, "Ir–S": 2.42}, "neighbours": {"Ir": "3 S at 2.42 Å and 3 As at 2.44 Å [IrS₃As₃ octahedron, angles 85 to 95°]", "As": "1 S at 2.31 Å and 3 Ir at 2.44 Å", "S": "1 As at 2.31 Å and 3 Ir at 2.42 Å"}, "lowest_mixture_of_other_formulas": [{"formula": "IrAs2", "space_group": "P2_1/c", "share_of_atoms": 0.5, "formation_energy_eV_per_atom": -0.555, "structure_is_from": "the Materials Project"}, {"formula": "IrS2", "space_group": "Pnma", "share_of_atoms": 0.5, "formation_energy_eV_per_atom": -0.52, "structure_is_from": "the Materials Project"}], "energy_above_that_mixture_meV_per_atom": -161}, "measured": ["Measured on IrAsS (pyrite type, Pa-3): density 10.23 g/cm³ (298 K, X-ray density).", "Measured on IrAsS (pyrite-type derivative): density 10.23 g/cm³ (298 K, X-ray density)."], "notes_on_the_results": {"notes": ["Through its 3 S, Ir shares corners with 6 Ir (Ir–S–Ir 115°). That count leaves out As.", "The crystal lies 6 meV per atom above another structure of this formula, one built by analogy with a form of IrSbS, in space group Pca2_1. That structure has a formation energy of −0.704 eV per atom and 16.4 Å³ per atom, and is listed with 12 atoms in its primitive cell. On its own mesh of k-points, that structure's gap is 1.7 eV in r²SCAN.", "No moments survive from a start with parallel spins.", "The band gap is indirect, from a point near k = (0.4, 0.4, 0) to Γ. The least direct gap lies at a point near k = (0.38, 0.32, 0). Here k is in the reciprocal axes of the conventional cell."]}, "run_times": {"relaxation_and_ground_state": ["Our DFT code, r²SCAN single point, 3 runs (12 atoms): from 7 s (32 k-points) to 14 s (250 k-points) on 4 vCPUs (AMD EPYC), summing to 35 s.", "Our DFT code, r²SCAN relaxation (12 atoms, 54 k-points, 5 steps): 15 s on 4 vCPUs (AMD EPYC).", "Our DFT code, r²SCAN single point with band energies, 4 runs (12 atoms, 54 k-points): from 16 s (bands at 24 k-points) to 19 s (bands at 34 k-points) on 4 vCPUs (AMD EPYC), summing to 68 s.", "Our DFT code, r²SCAN+SOC single point with band energies, 2 runs (12 atoms, 32 k-points, bands at 12 k-points): 9 to 11 s each on 16 vCPUs (AMD EPYC).", "Together these used 13 vCPU-minutes."]}}